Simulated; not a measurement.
{"formula": "GaP", "space_group": "F-43m", "property": "a dopant's or impurity's charge states, levels and formation energy", "of": {"defect": "Ta on Ga's site"}, "series": ["Guests on Ga's site in GaP (F-43m)", "Ta on Ga's site in different crystals"], "results": {"r²SCAN": {"method": {"name": "r²SCAN supercell at one k-point, searched from several starting structures in PBEsol, corrected for its size, and set against HSE06's band edges, with the energies of the states that are stable or nearly so from a larger supercell of 128 atoms", "program": "VASP 6.6.1 for the supercells and the alignment of the band edges, and our DFT code for the host's permittivities, gap in HSE06 and competing phases, with our own scripts for the search, the relaxations and the size correction", "known_error": "As it's run here, against 33 measured levels of 4d and 5d metals on a site (21 in Si or Ge), this method was 0.18 eV off on average, or 14% of the gap (35% at worst), and mostly too high, where guessing mid-gap is 26% off. Any that it didn't find in the gap (5) count as at its edge. That passed our mark. The tests of the method as it's run here weren't blind: the calculation, and our rules for which values count, were refined after results on those cases had been seen, though nothing was fitted to them. Formation energies were checked only for 8 interstitial 3d metals in Si, and were 0.43 eV (16%) from measured ones on average, and mostly too low.", "formation_energies": "They are VASP's, all lowered by 0.01 eV, which is our DFT code's difference from it on single points at a charge of 0, each with its own elements. That is because VASP's PAW files here are lighter."}, "values": {"host_band_gap_in_HSE06_eV": 2.26, "stable_charges": [2, 1, 0, -1], "transition_levels": [{"charges": "+2/+1", "above_valence_band_eV": 0.33, "below_conduction_band_eV": 1.93}, {"charges": "+1/0", "above_valence_band_eV": 0.8, "below_conduction_band_eV": 1.46}, {"charges": "0/-1", "above_valence_band_eV": 2.09, "below_conduction_band_eV": 0.17}], "formation_energy_with_fermi_level_at_valence_band_top_eV": {"+2": 1.82, "+1": 2.15, "0": 2.94, "-1": 5.04, "-2": 7.42, "-3": 10.35}, "formation_energy_with_fermi_level_in_mid_gap_eV": 2.94, "growth_for_these_energies": {"favours_the_defect": "most", "chemical_potentials_from_elements_at_0_K_eV": {"Ta": -1.85, "Ga": -0.85}, "in_equilibrium_with": ["solid TaP from the Materials Project"]}, "unpaired_electrons": {"+2": 0, "+1": 1, "0": 2, "-1": null}, "capture_of_a_carrier": {"charge_before": 1, "captures": "electron", "zero_phonon_line_eV": 1.46, "relaxation_energy_eV": 0.14, "mean_phonon_energy_meV": 30, "huang_rhys_factor": 4.8, "classical_barrier_to_nonradiative_capture_eV": 2.99, "emission_peak_if_radiative_eV": 1.32, "emission_width_at_300_K_eV": 0.21}}, "bader_charges": {"method": "Bader's partition of r²SCAN's density in our DFT code, on VASP's structures and spins, in units of e. They are usually much smaller than formal charges.", "by_the_cell's_charge": {"+2": {"guest": 1.74, "atom_that_it_replaces": 0.92, "nearest_neighbours": [{"element": "P", "count": 4, "mean_charge": -1.0, "in_the_perfect_crystal": -0.92}]}, "+1": {"guest": 1.6, "atom_that_it_replaces": 0.92, "nearest_neighbours": [{"element": "P", "count": 4, "mean_charge": -1.02, "in_the_perfect_crystal": -0.92}]}, "0": {"guest": 1.42, "atom_that_it_replaces": 0.92, "nearest_neighbours": [{"element": "P", "count": 4, "mean_charge": -1.03, "in_the_perfect_crystal": -0.92}]}, "−1": {"guest": 1.31, "atom_that_it_replaces": 0.92, "nearest_neighbours": [{"element": "P", "count": 4, "mean_charge": -1.04, "in_the_perfect_crystal": -0.92}]}}}, "second_code": {"method": "Our DFT code repeated the stable states in r²SCAN as single points on VASP's structures and spins, with its own PAW files and its own energies of the elements. It then searched each for a lower electronic state, with the spin free and the atoms held. The structures, the band edges, any change in a larger supercell and any hydrogen-like estimate are taken from the first calculation, so those aren't checked.", "levels_above_valence_band": {"(+2/+1)": {"VASP_eV": 0.33, "dft_eV": 0.33, "difference_as_percent_of_the_gap": 0.2}, "(+1/0)": {"VASP_eV": 0.8, "dft_eV": 0.8, "difference_as_percent_of_the_gap": -0.2}, "(0/−1)": {"VASP_eV": 2.09, "dft_eV": 2.08, "difference_as_percent_of_the_gap": -0.3}}, "formation_energy_from_the_elements_in_mid_gap": {"VASP_eV": 1.96, "dft_eV": 1.95, "difference_as_percent": -0.5}, "search_by_charge": {"+2": "It found no state more than 0.05 eV lower.", "+1": "It found no state more than 0.05 eV lower.", "0": "It found no state more than 0.05 eV lower.", "−1": "It found no state more than 0.05 eV lower."}}, "g0w0": {"method": "Our DFT code ran G₀W₀ from r²SCAN, without spin–orbit coupling, on the host's own cell, with a k-mesh of 4×4×4, and on the defect's closed shells, with the supercell's 54 sites and one k-point. A closed shell's quasiparticle gives the level with the atoms held, and our own code corrects that for the cell's size, taking its charge as a point. VASP's energy of the relaxation that follows is added where an electron leaves, and subtracted where one arrives. A level that takes several electrons at once is the mean of its steps. These levels weren't converged in the cell's size or checked against measurements, and a d or f level can depend strongly on the functional from which G₀W₀ starts.", "host's_gap_eV": 2.4, "levels": {"(+2/+1)": {"r²SCAN's_level_as_percent_of_HSE06's_gap": 14, "G₀W₀'s_level_above_its_valence_band_eV": 0.48, "as_percent_of_its_gap": 20, "steps": [{"from_charge": 2, "to_charge": 1, "G₀W₀'s_level_with_the_atoms_held_eV": 0.6, "r²SCAN's_relaxation_energy_eV": 0.12}]}}}}, "HSE06": {"method": {"name": "HSE06 supercell at one k-point, with the atoms relaxed from where r²SCAN left them after a search in PBEsol, and corrected for its size, with r²SCAN's changes of energy in a larger supercell of 128 atoms", "program": "Our DFT code, after the semilocal runs in VASP 6.6.1, with our own scripts for the search, the relaxations and the size correction", "known_error": "As it's run here, against 33 measured levels of 4d and 5d metals on a site (21 in Si or Ge), this method was 0.12 eV off on average, or 10% of the gap (32% at worst), and mostly too high, where guessing mid-gap is 26% off. Any that it didn't find in the gap (6) count as at its edge. That passed our mark. The tests of the method as it's run here weren't blind: the calculation, and our rules for which values count, were refined after results on those cases had been seen, though nothing was fitted to them."}, "values": {"host_band_gap_eV": 2.26, "stable_charges": [2, 1, 0, -1], "transition_levels": [{"charges": "+2/+1", "above_valence_band_eV": 0.27, "below_conduction_band_eV": 1.99}, {"charges": "+1/0", "above_valence_band_eV": 0.81, "below_conduction_band_eV": 1.45}, {"charges": "0/-1", "above_valence_band_eV": 2.09, "below_conduction_band_eV": 0.17}], "capture_of_a_carrier": {"charge_before": 1, "captures": "electron", "zero_phonon_line_eV": 1.45, "relaxation_energy_eV": 0.14, "mean_phonon_energy_meV": 32, "huang_rhys_factor": 4.3, "classical_barrier_to_nonradiative_capture_eV": 3.18, "emission_peak_if_radiative_eV": 1.32, "emission_width_at_300_K_eV": 0.21}}}, "DD-RSH-CAM": {"method": {"name": "DD-RSH-CAM supercell at one k-point, with the atoms relaxed from where r²SCAN left them after a search in PBEsol, and corrected for its size, with r²SCAN's changes of energy in a larger supercell of 128 atoms", "program": "Our DFT code, after the semilocal runs in VASP 6.6.1, with our own scripts for the search, the relaxations and the size correction", "known_error": "As it's run here, against 31 measured levels of 4d and 5d metals on a site (21 in Si or Ge), this method was 0.17 eV off on average, or 13% of the gap (32% at worst), and mostly too high, where guessing mid-gap is 25% off. Any that it didn't find in the gap (6) count as at its edge. That passed our mark. It gave no value for 2 more. The tests of the method as it's run here weren't blind: the calculation, and our rules for which values count, were refined after results on those cases had been seen, though nothing was fitted to them."}, "values": {"host_band_gap_eV": 2.31, "stable_charges": [2, 1, 0, -1], "transition_levels": [{"charges": "+2/+1", "above_valence_band_eV": 0.34, "below_conduction_band_eV": 1.97}, {"charges": "+1/0", "above_valence_band_eV": 0.86, "below_conduction_band_eV": 1.45}, {"charges": "0/-1", "above_valence_band_eV": 2.14, "below_conduction_band_eV": 0.17}], "capture_of_a_carrier": {"charge_before": 1, "captures": "electron", "zero_phonon_line_eV": 1.45, "relaxation_energy_eV": 0.14, "mean_phonon_energy_meV": 32, "huang_rhys_factor": 4.3, "classical_barrier_to_nonradiative_capture_eV": 3.1, "emission_peak_if_radiative_eV": 1.31, "emission_width_at_300_K_eV": 0.21}}}}, "agreement": "The functionals r²SCAN, HSE06 and DD-RSH-CAM agree that this defect can turn positive (a donor level) or negative (an acceptor level), and that it is stable at a charge of +2, +1, 0 and −1. A level counts here however deep it is, and needn't dope the crystal. Of the levels that can be compared, (+2/+1) differs most: r²SCAN, HSE06 and DD-RSH-CAM put it 15%, 12% and 15% of the way up their gaps, and differ by 3% of the gap. These results aren't independent: the hybrids start from r²SCAN's structures and spins, or from each other's, and try no other charge, and r²SCAN takes HSE06's band edges. At a charge of −1 their spins differ, with a net moment of 1 μB in r²SCAN, 3 μB in HSE06 and 3 μB in DD-RSH-CAM.", "formation_energy_from_the_elements_in_mid_gap": {"about": "The guest comes from its element at 0 K, and any atom that it replaces returns to its own, so no compound limits their chemical potentials. The Fermi level is in the middle of HSE06's gap, and each method has its own lowest charge there. The elements have r²SCAN's structures and magnetic orders in each method, but for weak moments and moves worth under 0.05 eV, and any change that r²SCAN found in a larger supercell is added in each. Unless it's noted otherwise, the r²SCAN and rev-vdW-DF2 values are VASP's, shifted by our DFT code's difference from it on single points in r²SCAN. The HSE06 value comes from the same code and supercells as its levels, with no dispersion forces. The rev-vdW-DF2 value comes from single points in VASP on r²SCAN's structures and spins, at each charge within 0.5 eV of the lowest in r²SCAN. HSE06's and rev-vdW-DF2's formation energies haven't been checked against measurements. HSE06's value rests on elemental Ta, and a hybrid is poorly suited to a metal with partly filled d bands.", "r²SCAN": {"program": "VASP, shifted towards our DFT code", "charge": 0, "energy_eV": 1.95}, "HSE06": {"program": "our DFT code", "charge": 0, "energy_eV": 2.05, "by_charge_with_fermi_level_at_valence_band_top_eV": {"+2": 0.97, "+1": 1.24, "0": 2.05, "−1": 4.14}}, "rev-vdW-DF2": {"program": "VASP, shifted towards our DFT code", "charge": 0, "energy_eV": 2.22}, "agreement": {"on_the_sign": "they agree", "spread_eV": 0.27, "spread_as_percent_of_the_mean_size": 13}}, "explaining_quantities": {"about": "These are for the first supercell, and the charges that came out stable, except those whose energy is only an estimate. Each functional relaxes from the last one's structure, and stops once it's predicted to gain under 8 meV more (16 in r²SCAN, after its first step), so distances may be a few hundredths of an Å off its own minimum, or still the last one's. One k-point can split bonds that should be equal, by as much as 6% for a soft centre in a narrow gap, and so a splitting of that size doesn't show a real distortion. A guest's move off its site may be false too. Orbitals are Kohn–Sham ones at the supercell's one k-point, which misses the band edges, and count from that functional's own valence-band top with no correction for the cell's charge, so they aren't transition levels. The nearest atoms needn't all be bonded.", "host_band_edges_on_r²SCAN's_structure_with_the_mean_potentials_aligned": {"r²SCAN": {"valence_band_top_eV": 0.0, "conduction_band_bottom_eV": 1.85}, "HSE06": {"valence_band_top_eV": -0.25, "conduction_band_bottom_eV": 2.01}}, "host_static_permittivity_in_r²SCAN_principal_values": [11.4, 11.4, 11.4], "r²SCAN": {"moments_and_shares": "within VASP's atomic spheres", "nearest_atoms_of_the_replaced_atom_Å": {"P": [2.36, 2.36, 2.36, 2.36]}, "by_charge": {"+2": {"nearest_atoms_Å": {"P": [2.4, 2.4, 2.41, 2.41]}, "guest_off_its_site_Å": 0.08, "largest_move_of_a_host_atom_Å": 0.1, "the_cell's_moment_μB": 0, "highest_filled_orbital": {"eV": -0.3, "percent_on_the_guest": 3}, "lowest_empty_orbital": {"eV": 0.61, "percent_on_the_guest": 68}}, "+1": {"nearest_atoms_Å": {"P": [2.42, 2.42, 2.43, 2.43]}, "guest_off_its_site_Å": 0.07, "largest_move_of_a_host_atom_Å": 0.11, "the_cell's_moment_μB": 1, "moment_on_the_guest_μB": 0.59, "highest_filled_orbital": {"eV": 0.39, "percent_on_the_guest": 67}, "lowest_empty_orbital": {"eV": 0.81, "percent_on_the_guest": 68}}, "0": {"nearest_atoms_Å": {"P": [2.42, 2.42, 2.44, 2.44]}, "guest_off_its_site_Å": 0.03, "largest_move_of_a_host_atom_Å": 0.08, "the_cell's_moment_μB": 2, "moment_on_the_guest_μB": 1.08, "highest_filled_orbital": {"eV": 0.67, "percent_on_the_guest": 68}, "lowest_empty_orbital": {"eV": 1.82, "percent_on_the_guest": 44}}, "-1": {"is_settled": false, "nearest_atoms_Å": {"P": [2.38, 2.38, 2.42, 2.43]}, "guest_off_its_site_Å": 0.04, "largest_move_of_a_host_atom_Å": 0.1, "the_cell's_moment_μB": 1, "moment_on_the_guest_μB": 0.59, "highest_filled_orbital": {"eV": 1.61, "percent_on_the_guest": 55}, "lowest_empty_orbital": {"eV": 1.96, "percent_on_the_guest": 55}}}}, "HSE06": {"moments_and_shares": "Hirshfeld's and Voronoi's, in our DFT code", "nearest_atoms_of_the_replaced_atom_Å": {"P": [2.36, 2.36, 2.36, 2.36]}, "by_charge": {"+2": {"nearest_atoms_Å": {"P": [2.39, 2.39, 2.4, 2.4]}, "guest_off_its_site_Å": 0.1, "largest_move_of_a_host_atom_Å": 0.1, "the_cell's_moment_μB": 0, "highest_filled_orbital": {"eV": -0.37, "percent_on_the_guest": 2}, "lowest_empty_orbital": {"eV": 1.1, "percent_on_the_guest": 48}}, "+1": {"nearest_atoms_Å": {"P": [2.41, 2.41, 2.42, 2.42]}, "guest_off_its_site_Å": 0.08, "largest_move_of_a_host_atom_Å": 0.1, "the_cell's_moment_μB": 1, "moment_on_the_guest_μB": 0.69, "highest_filled_orbital": {"eV": 0.29, "percent_on_the_guest": 48}, "lowest_empty_orbital": {"eV": 1.34, "percent_on_the_guest": 48}}, "0": {"nearest_atoms_Å": {"P": [2.41, 2.41, 2.43, 2.43]}, "guest_off_its_site_Å": 0.04, "largest_move_of_a_host_atom_Å": 0.07, "the_cell's_moment_μB": 2, "moment_on_the_guest_μB": 1.29, "highest_filled_orbital": {"eV": 0.65, "percent_on_the_guest": 49}, "lowest_empty_orbital": {"eV": 2.24, "percent_on_the_guest": 28}}, "-1": {"nearest_atoms_Å": {"P": [2.4, 2.4, 2.41, 2.41]}, "guest_off_its_site_Å": 0.09, "largest_move_of_a_host_atom_Å": 0.14, "the_cell's_moment_μB": 3, "moment_on_the_guest_μB": 1.59, "highest_filled_orbital": {"eV": 1.65, "percent_on_the_guest": 32}, "lowest_empty_orbital": {"eV": 2.46, "percent_on_the_guest": 20}}}}, "DD-RSH-CAM": {"moments_and_shares": "Hirshfeld's and Voronoi's, in our DFT code", "nearest_atoms_of_the_replaced_atom_Å": {"P": [2.36, 2.36, 2.36, 2.36]}, "by_charge": {"+2": {"nearest_atoms_Å": {"P": [2.39, 2.39, 2.39, 2.39]}, "guest_off_its_site_Å": 0.11, "largest_move_of_a_host_atom_Å": 0.1, "the_cell's_moment_μB": 0, "highest_filled_orbital": {"eV": -0.36, "percent_on_the_guest": 2}, "lowest_empty_orbital": {"eV": 1.24, "percent_on_the_guest": 47}}, "+1": {"nearest_atoms_Å": {"P": [2.4, 2.4, 2.41, 2.41]}, "guest_off_its_site_Å": 0.09, "largest_move_of_a_host_atom_Å": 0.1, "the_cell's_moment_μB": 1, "moment_on_the_guest_μB": 0.7, "highest_filled_orbital": {"eV": 0.29, "percent_on_the_guest": 48}, "lowest_empty_orbital": {"eV": 1.46, "percent_on_the_guest": 47}}, "0": {"nearest_atoms_Å": {"P": [2.41, 2.41, 2.42, 2.43]}, "guest_off_its_site_Å": 0.04, "largest_move_of_a_host_atom_Å": 0.07, "the_cell's_moment_μB": 2, "moment_on_the_guest_μB": 1.29, "highest_filled_orbital": {"eV": 0.63, "percent_on_the_guest": 49}, "lowest_empty_orbital": {"eV": 2.34, "percent_on_the_guest": 27}}, "-1": {"nearest_atoms_Å": {"P": [2.39, 2.39, 2.41, 2.41]}, "guest_off_its_site_Å": 0.09, "largest_move_of_a_host_atom_Å": 0.13, "the_cell's_moment_μB": 3, "moment_on_the_guest_μB": 1.57, "highest_filled_orbital": {"eV": 1.66, "percent_on_the_guest": 30}, "lowest_empty_orbital": {"eV": 2.53, "percent_on_the_guest": 19}}}}}, "structure": {"host": {"relaxed_in": "r²SCAN", "relaxed_by": "our DFT code", "cell": {"a": 5.452}, "sites": [["Ga", "4a", 0, 0, 0], ["P", "4c", 0.25, 0.25, 0.25]], "starting_structure": "a measured one from the Crystallography Open Database"}, "defect_in_r²SCAN": {"supercell_vectors_Å": [[-8.178, 0.0, 8.178], [0.0, 8.178, 8.178], [-8.178, 8.178, 0.0]], "the_16_nearest_atoms_from_the_guest_by_charge_Å": {"+2": [["P", -1.36, 1.45, -1.35], ["P", 1.35, 1.47, 1.34], ["P", 1.41, -1.32, -1.44], ["P", -1.45, -1.32, 1.41], ["Ga", 2.76, -2.68, 0.03], ["Ga", 0.03, -2.69, 2.76], ["Ga", -0.06, -2.68, -2.79], ["Ga", -2.79, -2.68, -0.06], ["Ga", 2.75, 0.04, 2.75], ["Ga", -2.78, 0.04, -2.77], ["Ga", 2.76, 0.15, -2.79], ["Ga", -2.79, 0.15, 2.76], ["Ga", 2.74, 2.85, -0.07], ["Ga", -0.07, 2.85, 2.75], ["Ga", 0.04, 2.84, -2.77], ["Ga", -2.77, 2.84, 0.05]], "+1": [["P", 1.43, -1.36, -1.41], ["P", -1.45, -1.35, 1.4], ["P", 1.36, 1.49, 1.35], ["P", -1.37, 1.47, -1.36], ["Ga", 0.01, -2.69, 2.75], ["Ga", -0.03, -2.69, -2.76], ["Ga", 2.74, 0.05, 2.73], ["Ga", 2.77, -2.71, 0.02], ["Ga", -2.78, -2.7, -0.03], ["Ga", -2.75, 0.05, -2.75], ["Ga", 2.75, 0.11, -2.76], ["Ga", -2.77, 0.11, 2.75], ["Ga", 2.74, 2.83, -0.04], ["Ga", -0.04, 2.83, 2.75], ["Ga", -2.75, 2.82, 0.03], ["Ga", 0.02, 2.82, -2.76]], "0": [["P", 1.41, -1.38, -1.41], ["P", -1.41, -1.38, 1.4], ["P", 1.39, 1.44, 1.39], ["P", -1.4, 1.44, -1.4], ["Ga", 0.0, -2.71, 2.74], ["Ga", 2.74, -2.71, 0.01], ["Ga", -0.01, -2.71, -2.75], ["Ga", -2.75, -2.71, -0.01], ["Ga", 2.74, 0.03, 2.74], ["Ga", -2.74, 0.04, 2.74], ["Ga", 2.74, 0.04, -2.74], ["Ga", -2.75, 0.03, -2.75], ["Ga", -0.01, 2.78, 2.74], ["Ga", 2.74, 2.78, -0.01], ["Ga", -2.74, 2.78, 0.01], ["Ga", 0.0, 2.78, -2.74]], "-1, not settled": [["P", -1.34, -1.44, 1.34], ["P", 1.34, -1.44, -1.34], ["P", 1.4, 1.38, 1.41], ["P", -1.4, 1.39, -1.41], ["Ga", -2.71, -0.1, 2.71], ["Ga", 2.71, -0.1, -2.71], ["Ga", 2.75, 2.7, 0.0], ["Ga", -2.75, 2.7, 0.0], ["Ga", 0.0, 2.7, 2.76], ["Ga", -2.73, -0.03, -2.73], ["Ga", 0.01, 2.71, -2.76], ["Ga", 2.74, -0.03, 2.74], ["Ga", 0.0, -2.78, -2.71], ["Ga", -2.71, -2.79, 0.0], ["Ga", 0.01, -2.78, 2.72], ["Ga", 2.72, -2.79, 0.0]]}}}, "notes": {"on all the methods": ["Charges from +2 to −4 were calculated, in a supercell of 54 atoms whose images lie 11.6 Å apart. There, at one mean-value k-point, away from Γ, VASP relaxed 51 defect structures with PBEsol, and then, with r²SCAN, the best at each charge that the defect held. A relaxation stops, often at its first step in the second functional, once it is predicted to gain under 4 meV more in the first or 8 meV in the second (16 after its first step), and that gain is counted. One that runs out of steps may have up to 50 meV left. The size correction (after Kumagai and Oba) uses a static permittivity of 11.4. Of the structures in PBEsol, 20 began from random distortions, at charges of +2, +1, 0, −1 and −2. Where PBEsol left other forms near the best there, the lowest few were relaxed in r²SCAN too. Last, three in PBEsol began from the best structure of a nearby charge. That stage found no clearly lower state that is counted.", "Only the nearest neighbours are listed, so longer bonds may be left out.", "Every value leaves out spin–orbit coupling, which in r²SCAN narrows the host's gap by 0.03 eV (1%). It is strong in the 5d shell of Ta, so any level or spin that involves that shell is less sure.", "The host was relaxed with its symmetry kept. On a coarser k-mesh that both codes took, VASP's gap with the supercell's PAW files differs from our DFT code's in HSE06 by +0.000 eV (+0.0%), and in DD-RSH-CAM by +0.011 eV (+0.5%).", "DD-RSH-CAM's share of exact exchange comes from the electronic permittivity in r²SCAN, and wasn't made self-consistent. Fitted to the screening in the random-phase approximation on r²SCAN's bands, its inverse range is 1.25 Å⁻¹.", "The search can still miss a lower structure. In 91 settled defects of a random sample, twelve further random starting structures at each charge that they held lowered the least energy at some Fermi level by over 0.1 eV in 11, in r²SCAN's first supercell. The median of those falls was 0.4 eV (17% of the gap), and the largest 1.9 eV. Counting unstable charges too, 27 of 424 states fell by over 0.1 eV. This record's values include no such further random structures.", "To scale any error here, 0.1 eV is 4.4% of this crystal's gap in HSE06. The tests and other runs of ours that the methods' notes cite mostly used earlier builds of the programs."], "on r²SCAN": ["Aligned by the mean electrostatic potential, HSE06's valence-band top lies 0.25 eV below r²SCAN's, and its conduction-band bottom 0.16 eV above r²SCAN's, whose gap is 1.85 eV with the supercell's settings. Unless it is said below, a deep level stays put while those edges move, so its depth changes by that edge's shift.", "With r²SCAN, VASP also relaxed the states that are stable or nearly so in a larger supercell, of 128 atoms whose images lie 15.4 Å apart, and corrected them likewise. That changed their energies by +0.03 eV at +2, +0.04 eV at +1, +0.01 eV at 0, +0.01 eV at −1 and −0.06 eV at −2. The results include those changes, while the structures and the relaxation that follows a capture are the first cell's. Any other charge takes the change of the nearest one that was repeated. Counting from the valence-band top, the first cell alone gave (+2/+1) at 0.32 eV; (+1/0) at 0.82 eV; (0/−1) at 2.09 eV.", "At a charge of +2, it has 4 P at 2.41 Å, where Ga had 4 P at 2.36 Å. At a charge of +1, with one unpaired electron and 74% of the atoms' spin on one Ta, it has 4 P at 2.43 Å, where Ga had 4 P at 2.36 Å. At a charge of 0, with two unpaired electrons and 73% of the atoms' spin on one Ta, it has 4 P at 2.43 Å, where Ga had 4 P at 2.36 Å. At a charge of −1, with one unpaired electron and 70% of the atoms' spin on one Ta, it has 4 P at 2.38 to 2.43 Å, where Ga had 4 P at 2.36 Å.", "At a charge of +1 the defect can capture an electron from the conduction-band bottom, which frees 1.46 eV. The atoms then move, by 1.2 amu^½ Å in mass-weighted distance, and give 0.14 eV to phonons, so the emission peaks at 1.32 eV. Of that relaxation, 0.04 eV is the correction for the cell's size, mostly for the ions' polarisation beyond it. The motion and its forces are only those within the cell. By the forces that set off that motion, the phonons' mean energy is 30 meV, and so the Huang–Rhys factor is 4.8. That makes the band 0.16 eV wide at half its height in the cold, and 0.21 eV at 300 K. The two states' parabolas cross 3.0 eV up, which is the classical barrier to capture without light. Any error in HSE06's gap passes into these energies. Stiff modes rule the phonons' mean energy, so the Huang–Rhys factor is a lower bound. This isn't the light of a transition within Ta's own d or f shells, which wasn't calculated. In our tests of an earlier version of this method in GaN, emission peaks were 0.15 to 0.9 eV too low, or 4 to 26% of its gap.", "Where Ta has a partly filled d or f shell, its levels are less sure, since r²SCAN misplaces such a shell. The spin isn't settled, since in the first supercell, with three unpaired electrons the charge of −1 lies only about 0.02 eV higher than with one.", "With the Fermi level at the valence-band top, the formation energy is 13.30 eV at a charge of −4. By these runs that charge is never stable, and in a larger cell the defect may not keep it.", "The chemical potentials rest on energies at 0 K in r²SCAN, by our DFT code, of the elements, the host and any competing phases, each relaxed within its symmetry and searched for lower magnetic states in small cells. Those phases were picked from lists of known and predicted crystals by earlier calculations and learned potentials' estimates, so one may have been missed. Unmeasured cells that seem to be only the host with a little of the guest weren't counted.", "The formation energy depends only on the difference between the two chemical potentials, and other pairs may give the same."], "on HSE06": ["Our DFT code then relaxed the perfect cell and nine of the defect's structures in HSE06, on the same lattice. The perfect cell's atoms hardly moved. The valence-band top is the perfect cell's highest level, moved by HSE06's step from its k-point to the true top, and the gap of 2.3 eV is HSE06's by our DFT code.", "At each structure's end our DFT code searched for a lower electronic state, with the net spin free. The atoms were held in that search, so it can miss a state that is lower only once they have moved. For the states that count it found none more than 0.03 eV lower.", "With r²SCAN, VASP also relaxed the states that are stable or nearly so in a larger supercell, of 128 atoms whose images lie 15.4 Å apart, and corrected them likewise. That changed their energies by +0.03 eV at +2, +0.04 eV at +1, +0.01 eV at 0, +0.01 eV at −1 and −0.06 eV at −2. HSE06 wasn't run in that cell, and its energies at those charges are given the same changes. Any other charge takes the change of the nearest one that was repeated.", "As the Fermi level rises through the gap, the defect's charge goes from +2 to +1, then 0, then −1. (+2/+1) lies 0.27 eV above the valence-band top and 1.99 eV below the conduction-band bottom. (+1/0) lies 0.81 eV above the valence-band top and 1.45 eV below the conduction-band bottom. (0/−1) lies 2.09 eV above the valence-band top and 0.17 eV below the conduction-band bottom.", "Counting from the valence-band top, the study from r²SCAN's energies, in the same gap, has (+2/+1) at 0.33 eV; (+1/0) at 0.80 eV; (0/−1) at 2.09 eV.", "At a charge of +2, it has 4 P at 2.39 Å, where Ga had 4 P at 2.36 Å. At a charge of +1, with one unpaired electron and 69% of the atoms' spin on one Ta, it has 4 P at 2.41 Å, where Ga had 4 P at 2.36 Å. At a charge of 0, with two unpaired electrons and 65% of the atoms' spin on one Ta, it has 4 P at 2.42 Å, where Ga had 4 P at 2.36 Å. At a charge of −1, with three unpaired electrons and 53% of the atoms' spin on one Ta, it has 4 P at 2.41 Å, where Ga had 4 P at 2.36 Å.", "The defect's own relaxation in HSE06 gained 0.01 eV at +2, 0.01 eV at +1, 0.01 eV at 0, 0.01 eV at −1, 0.01 eV at −2, 0.01 eV at −3 and 0.01 eV at −4.", "At a charge of +1 the defect can capture an electron from the conduction-band bottom, which frees 1.45 eV. The atoms then move, by 1.3 amu^½ Å in mass-weighted distance, and give 0.14 eV to phonons, so the emission peaks at 1.32 eV. Of that relaxation, 0.04 eV is the correction for the cell's size, mostly for the ions' polarisation beyond it. The motion and its forces are only those within the cell. By the forces that set off that motion, the phonons' mean energy is 32 meV, and so the Huang–Rhys factor is 4.3. That makes the band 0.15 eV wide at half its height in the cold, and 0.21 eV at 300 K. The two states' parabolas cross 3.2 eV up, which is the classical barrier to capture without light. Any error in HSE06's gap passes into these energies. Stiff modes rule the phonons' mean energy, so the Huang–Rhys factor is a lower bound. This isn't the light of a transition within Ta's own d or f shells, which wasn't calculated. This hybrid's light, as it's calculated here, wasn't checked against measurement.", "Where Ta has a partly filled d or f shell, its levels are less sure, since its starting structures and spins come from semilocal functionals, and a hybrid too can misplace such a shell. That near the valence-band top, and at so high a charge, (+2/+1) may not lie in the gap at all, given the error of the correction for the cell's size."], "on DD-RSH-CAM": ["Our DFT code then relaxed the perfect cell and nine of the defect's structures in DD-RSH-CAM, on the same lattice. The perfect cell's atoms hardly moved. The valence-band top is the perfect cell's highest level, moved by DD-RSH-CAM's step from its k-point to the true top, and the gap of 2.3 eV is DD-RSH-CAM's by our DFT code. DD-RSH-CAM's share of exact exchange falls from 100% at short range to 11% at long range, which is the inverse of the crystal's electronic permittivity, and is half way between at 0.4 Å.", "At each structure's end our DFT code searched for a lower electronic state, with the net spin free. The atoms were held in that search, so it can miss a state that is lower only once they have moved. For the states that count it found none more than 0.03 eV lower.", "With r²SCAN, VASP also relaxed the states that are stable or nearly so in a larger supercell, of 128 atoms whose images lie 15.4 Å apart, and corrected them likewise. That changed their energies by +0.03 eV at +2, +0.04 eV at +1, +0.01 eV at 0, +0.01 eV at −1 and −0.06 eV at −2. DD-RSH-CAM wasn't run in that cell, and its energies at those charges are given the same changes. Any other charge takes the change of the nearest one that was repeated.", "As the Fermi level rises through the gap, the defect's charge goes from +2 to +1, then 0, then −1. (+2/+1) lies 0.34 eV above the valence-band top and 1.97 eV below the conduction-band bottom. (+1/0) lies 0.86 eV above the valence-band top and 1.45 eV below the conduction-band bottom. (0/−1) lies 2.14 eV above the valence-band top and 0.17 eV below the conduction-band bottom.", "Counting from the valence-band top, the study from r²SCAN's energies, in HSE06's gap of 2.3 eV, has (+2/+1) at 0.33 eV; (+1/0) at 0.80 eV; (0/−1) at 2.09 eV. That puts (+2/+1) 1.93 eV, (+1/0) 1.46 eV and (0/−1) 0.17 eV below HSE06's conduction-band bottom.", "At a charge of +2, it has 4 P at 2.39 Å, where Ga had 4 P at 2.36 Å. At a charge of +1, with one unpaired electron and 70% of the atoms' spin on one Ta, it has 4 P at 2.41 Å, where Ga had 4 P at 2.36 Å. At a charge of 0, with two unpaired electrons and 65% of the atoms' spin on one Ta, it has 4 P at 2.42 Å, where Ga had 4 P at 2.36 Å. At a charge of −1, with three unpaired electrons and 52% of the atoms' spin on one Ta, it has 4 P at 2.40 Å, where Ga had 4 P at 2.36 Å.", "The defect's own relaxation in DD-RSH-CAM gained 0.02 eV at +2, 0.02 eV at +1, 0.01 eV at 0, 0.01 eV at −1, 0.01 eV at −2, 0.02 eV at −3 and 0.03 eV at −4.", "At a charge of +1 the defect can capture an electron from the conduction-band bottom, which frees 1.45 eV. The atoms then move, by 1.3 amu^½ Å in mass-weighted distance, and give 0.14 eV to phonons, so the emission peaks at 1.31 eV. Of that relaxation, 0.04 eV is the correction for the cell's size, mostly for the ions' polarisation beyond it. The motion and its forces are only those within the cell. By the forces that set off that motion, the phonons' mean energy is 32 meV, and so the Huang–Rhys factor is 4.3. That makes the band 0.16 eV wide at half its height in the cold, and 0.21 eV at 300 K. The two states' parabolas cross 3.1 eV up, which is the classical barrier to capture without light. Any error in DD-RSH-CAM's gap passes into these energies. Stiff modes rule the phonons' mean energy, so the Huang–Rhys factor is a lower bound. This isn't the light of a transition within Ta's own d or f shells, which wasn't calculated. This hybrid's light, as it's calculated here, wasn't checked against measurement.", "Where Ta has a partly filled d or f shell, its levels are less sure, since its starting structures and spins come from semilocal functionals, and a hybrid too can misplace such a shell."]}, "run_times": ["HSE06 single point, with a search for lower states, in our DFT code, 2 runs (54 atoms): 87 to 211 s each on 8 vCPUs (AMD EPYC, Intel Xeon).", "HSE06 relaxation, with a search for lower states, in our DFT code, 10 runs (54 atoms): 44 to 841 s each on 8 vCPUs (AMD EPYC, Intel Xeon).", "HSE06 band edges of the host in our DFT code (2 atoms): 6 s on 16 vCPUs (AMD EPYC).", "DD-RSH-CAM single point, with a search for lower states, in our DFT code, 2 runs (54 atoms): 125 to 319 s each on 8 vCPUs (AMD EPYC, Intel Xeon).", "DD-RSH-CAM relaxation, with a search for lower states, in our DFT code, 10 runs (54 atoms): 57 to 1,049 s each on 8 vCPUs (AMD EPYC, Intel Xeon).", "DD-RSH-CAM band edges of the host in our DFT code (2 atoms): 6 s on 16 vCPUs (AMD EPYC).", "HSE06 single point of a reference in our DFT code, 2 runs (1 to 4 atoms): 13 to 23 s each on 8 vCPUs (AMD EPYC).", "r²SCAN single point, with a search for lower states, in our DFT code, 5 runs (54 atoms): 28 to 267 s each on 8 vCPUs (AMD EPYC, Intel Xeon).", "r²SCAN single point of a reference in our DFT code, 2 runs (1 to 4 atoms): 5 to 6 s each on 8 vCPUs (AMD EPYC, Intel Xeon).", "G₀W₀ of the host in our DFT code (2 atoms): 6 s on 16 vCPUs (AMD EPYC).", "G₀W₀ of a doped supercell in our DFT code (54 atoms): 42 s on 16 vCPUs (AMD EPYC)."]}